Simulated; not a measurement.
{"formula": "GeSbTe", "space_group": "Pnna", "property": "electric field gradients and quadrupole couplings", "method": {"name": "r²SCAN+rVV10", "program": "dft", "known_error": "In our tests on 74 crystals, 83 quadrupole couplings of various elements lay typically 10% from the measured ones, and within 25% four times in five, though small ones can be far off."}, "notes": ["The gradients are for atoms at rest. Vzz is the tensor's principal value of largest size. A coupling is the size of eQVzz/h, for the isotope's tabulated quadrupole moment Q (Stone, IAEA, INDC(NDS)-0833, 2021). A site's number counts its element's sites in the structure's order.", "Spin–orbit coupling is left out, which can move the gradients at and beside Sb and Te. In our tests it moved some heavy elements' by next to nothing, and Bi's in Bi₂Se₃ by over half.", "The remaining notes are on the crystal's structure and ground state.", "Without spin–orbit coupling, a narrow gap in r²SCAN+rVV10 of a compound of Sb, Te, Hg or Tl can be too wide as well as too narrow."], "structure": {"cell": {"a": 5.562, "b": 11.08, "c": 12.623}, "sites": [["Ge", "4c", 0.25, 0, 0.2396], ["Ge", "4d", 0.708, 0.25, 0.25], ["Sb", "8e", 0.0694, 0.5924, 0.8757], ["Te", "8e", 0.0684, 0.653, 0.3924]], "relaxed_in": "r²SCAN+rVV10", "starting_structure": "a guess, made by putting other elements into a known structure and scaling its cell"}, "values": {"sites": {"Ge1": {"Vzz_1e21_V_per_m2": -3.66, "asymmetry": 0.59, "isotope": "73Ge", "quadrupole_coupling_size_MHz": 17.4, "highest_NQR_line_MHz": 2.81}, "Ge2": {"Vzz_1e21_V_per_m2": -4.26, "asymmetry": 0.57, "isotope": "73Ge", "quadrupole_coupling_size_MHz": 20.2, "highest_NQR_line_MHz": 3.27}, "Sb": {"Vzz_1e21_V_per_m2": -19.6, "asymmetry": 0.23, "Vzz_axis": "at 65° to its shortest bond (to Ge)", "isotope": "121Sb", "quadrupole_coupling_size_MHz": 257, "highest_NQR_line_MHz": 76.2}, "Te": {"Vzz_1e21_V_per_m2": -57.6, "asymmetry": 0.36}}}, "ground_state": {"method": "r²SCAN+rVV10", "program": "dft", "energy_above_hull_meV_per_atom": 63, "magnetic_order": "none"}, "notes_on_the_results": {"notes": ["By Löwdin's projections, Sb's p orbital along the axis of Vzz holds 1.24 electrons, and the two across it 0.96 each on average. These counts move charge from anions to cations, so they compare only between sites with like neighbours, and to about 0.03 electron. In our tests such counts followed large changes of a gradient, but not always those of about 10%."]}, "run_times": {"this_property": ["r²SCAN+rVV10 single point with electric field gradients (24 atoms, 60 k-points): 22 s on 16 vCPUs (AMD EPYC).", "r²SCAN+rVV10 single point (24 atoms, 60 k-points): 33 s on 16 vCPUs (AMD EPYC).", "Together these used 15 vCPU-minutes."]}}